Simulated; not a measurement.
{"formula": "C8H12B2N4O5", "space_group": "P2_12_12", "property": "electric field gradients and quadrupole couplings", "method": {"name": "r²SCAN+rVV10", "program": "dft", "known_error": "In our tests on 74 crystals, 83 quadrupole couplings of various elements lay typically 10% from the measured ones, and within 25% four times in five, though small ones can be far off."}, "notes": ["The gradients are for atoms at rest. Vzz is the tensor's principal value of largest size. A coupling is the size of eQVzz/h, for the isotope's tabulated quadrupole moment Q (Stone, IAEA, INDC(NDS)-0833, 2021). A site's number counts its element's sites in the structure's order.", "Our tests had no ²H, and no ¹⁴N in a molecule. Where water or a CH₃, NH₃ or NH₄ group turns, a measured coupling is an average, and can be far smaller.", "The remaining notes are on the crystal's structure and ground state.", "In a crystal of molecules, the gap in r²SCAN+rVV10 was typically 35 to 45% narrower than by G₀W₀ in our tests."], "caution": "Some of these results are doubtful; see the notes after them.", "structure": {"cell": {"a": 7.607, "b": 20.388, "c": 3.528}, "sites": [["C", "4c", 0.0342, 0.3655, 0.2247], ["C", "4c", 0.1099, 0.3041, 0.1735], ["C", "4c", 0.1455, 0.412, 0.389], ["C", "4c", 0.1284, 0.8393, 0.5892], ["H", "4c", -0.0078, 0.8295, 0.5187], ["H", "4c", 0.0356, 0.2637, 0.0518], ["H", "4c", 0.0571, 0.967, 0.3131], ["H", "4c", 0.1004, 0.4615, 0.445], ["H", "4c", 0.1749, 0.0404, -0.0545], ["H", "4c", 0.2137, 0.7032, 0.8471], ["B", "4c", 0.1583, 0.6163, 1.094], ["O", "2a", 0, 0, 0.1491], ["O", "4c", 0.2123, 0.5546, 0.168], ["O", "4c", 0.2376, 0.1596, 0.0969], ["N", "4c", 0.1872, 0.8996, 0.521], ["N", "4c", 0.2234, 0.7903, 0.734]], "relaxed_in": "r²SCAN+rVV10", "starting_structure": "a measured one from the Crystallography Open Database"}, "values": {"sites": {"C1": {"Vzz_1e21_V_per_m2": 3.72, "asymmetry": 0.49}, "C2": {"Vzz_1e21_V_per_m2": 3.93, "asymmetry": 0.56}, "C3": {"Vzz_1e21_V_per_m2": 4.5, "asymmetry": 0.55}, "C4": {"Vzz_1e21_V_per_m2": 3.55, "asymmetry": 0.77}, "H1": {"Vzz_1e21_V_per_m2": 2.69, "asymmetry": 0.08, "isotope": "2H", "quadrupole_coupling_size_MHz": 0.186, "highest_NQR_line_MHz": 0.143}, "H2": {"Vzz_1e21_V_per_m2": 2.68, "asymmetry": 0.07, "isotope": "2H", "quadrupole_coupling_size_MHz": 0.185, "highest_NQR_line_MHz": 0.142}, "H3": {"Vzz_1e21_V_per_m2": 3.13, "asymmetry": 0.09, "isotope": "2H", "quadrupole_coupling_size_MHz": 0.216, "highest_NQR_line_MHz": 0.167}, "H4": {"Vzz_1e21_V_per_m2": 2.75, "asymmetry": 0.06, "isotope": "2H", "quadrupole_coupling_size_MHz": 0.19, "highest_NQR_line_MHz": 0.145}, "H5": {"Vzz_1e21_V_per_m2": 3.06, "asymmetry": 0.06, "isotope": "2H", "quadrupole_coupling_size_MHz": 0.212, "highest_NQR_line_MHz": 0.162}, "H6": {"Vzz_1e21_V_per_m2": 3.22, "asymmetry": 0.08, "isotope": "2H", "quadrupole_coupling_size_MHz": 0.223, "highest_NQR_line_MHz": 0.171}, "B": {"Vzz_1e21_V_per_m2": 2.94, "asymmetry": 0.2, "Vzz_axis": "at 90° to its shortest bond (to O)", "isotope": "11B", "quadrupole_coupling_size_MHz": 2.88, "highest_NQR_line_MHz": 1.45}, "O1": {"Vzz_1e21_V_per_m2": -11.0, "asymmetry": 0.99, "isotope": "17O", "quadrupole_coupling_size_MHz": 6.8, "highest_NQR_line_MHz": 1.8}, "O2": {"Vzz_1e21_V_per_m2": 9.93, "asymmetry": 0.09, "isotope": "17O", "quadrupole_coupling_size_MHz": 6.14, "highest_NQR_line_MHz": 1.84}, "O3": {"Vzz_1e21_V_per_m2": 10.3, "asymmetry": 0.13, "isotope": "17O", "quadrupole_coupling_size_MHz": 6.37, "highest_NQR_line_MHz": 1.9}, "N1": {"Vzz_1e21_V_per_m2": -8.85, "asymmetry": 0.33, "isotope": "14N", "quadrupole_coupling_size_MHz": 4.37, "highest_NQR_line_MHz": 3.64}, "N2": {"Vzz_1e21_V_per_m2": -8.41, "asymmetry": 0.28, "isotope": "14N", "quadrupole_coupling_size_MHz": 4.16, "highest_NQR_line_MHz": 3.41}}}, "ground_state": {"method": "r²SCAN+rVV10", "program": "dft", "energy_above_hull_meV_per_atom": 228, "magnetic_order": "none"}, "notes_on_the_results": {"notes": ["By Löwdin's projections, B's p orbital along the axis of Vzz holds 0.50 electrons, and the two across it 0.65 each on average. These counts move charge from anions to cations, so they compare only between sites with like neighbours, and to about 0.03 electron. In our tests an imbalance of under 0.2 electron followed the gradient poorly.", "Where the asymmetry is near 1, Vzz's sign and axis say little.", "The remaining notes are on the crystal's structure and ground state.", "The crystal's relaxation moved far from the starting structure.", "Its volume ends 7% smaller than in the measured structure from which it began. The calculation leaves out thermal and zero-point expansion."]}, "run_times": {"this_property": ["r²SCAN+rVV10 single point with electric field gradients (62 atoms, 72 k-points): 28 s on 16 vCPUs (Intel Xeon).", "r²SCAN+rVV10 single point (62 atoms, 72 k-points): 49 s on 16 vCPUs (Intel Xeon).", "Together these used 21 vCPU-minutes."]}}